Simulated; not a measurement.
{"formula": "HgV2Cl4", "space_group": "C2/m", "property": "electric field gradients and quadrupole couplings", "method": {"name": "r²SCAN+U+rVV10 (U = 1 eV on V)", "program": "dft", "known_error": "These runs use the DFT code's usual PAW data, as the ground state did."}, "notes": ["The gradients are for atoms at rest. Vzz is the tensor's principal value of largest size. A coupling is the size of eQVzz/h, for the isotope's tabulated quadrupole moment Q (Stone, IAEA, INDC(NDS)-0833, 2021). A site's number counts its element's sites in the structure's order.", "Spin–orbit coupling is left out, which can move the gradients at and beside Hg. In our tests it moved some heavy elements' by next to nothing, and Bi's in Bi₂Se₃ by over half.", "We haven't compared a gradient at Hg with measurement, so the known error doesn't cover it.", "The gradients are those of the magnetic state, whose order, uneven filling of the orbitals or slight distortion can give a site a gradient or an asymmetry that the structure's symmetry forbids. Where it makes a site's atoms differ, the largest is given. An NQR line leaves out the hyperfine field of that order, which would split it.", "The remaining notes are on the crystal's structure and ground state.", "A non-collinear magnetic order, of which none was calculated, may be lower.", "In our tests on five chlorides and bromides, the gap in r²SCAN with a U was up to 1.5 eV too narrow.", "r²SCAN+U+rVV10 can choose the wrong magnetic order, or give one to a crystal that really has none."], "caution": "The crystal's structure or ground state is in some doubt; see the notes after the results.", "structure": {"cell": {"a": 18.851, "b": 3.536, "c": 6.236, "beta": 108.73}, "sites": [["Hg", "2a", 0, 0, 0], ["V", "4i", 0.2496, 0, 0.2495], ["Cl", "4i", 0.1716, 0, 0.8419], ["Cl", "4i", 0.3283, 0, 0.6558]], "relaxed_in": "r²SCAN+U+rVV10 (U = 1 eV on V)", "starting_structure": "a calculated one from the Alexandria database"}, "values": {"sites": {"Hg": {"Vzz_1e21_V_per_m2": -5.94, "asymmetry": 0.33, "Vzz_axis": "along b (towards a neighbouring Hg)", "isotope": "201Hg", "quadrupole_coupling_size_MHz": 55.6, "highest_NQR_line_MHz": 28.3}, "V": {"Vzz_1e21_V_per_m2": -0.184, "asymmetry": 0.76, "isotope": "51V", "quadrupole_coupling_size_MHz": 0.232, "highest_NQR_line_MHz": 0.047}, "Cl1": {"Vzz_1e21_V_per_m2": -1.55, "asymmetry": 0.5, "isotope": "35Cl", "quadrupole_coupling_size_MHz": 3.07, "highest_NQR_line_MHz": 1.6}, "Cl2": {"Vzz_1e21_V_per_m2": -1.63, "asymmetry": 0.43, "isotope": "35Cl", "quadrupole_coupling_size_MHz": 3.22, "highest_NQR_line_MHz": 1.66}}}, "ground_state": {"method": "r²SCAN+U+rVV10", "program": "dft", "energy_above_hull_meV_per_atom": 82, "magnetic_order": "antiferromagnetic"}, "notes_on_the_results": {"notes": ["The remaining notes are on the crystal's structure and ground state.", "In its magnetic order, a distortion strains the crystal by up to 0.6% and shifts atoms by up to 0.05 Å, which is averaged out in the structure that is given."]}, "run_times": {"this_property": ["r²SCAN+U+rVV10 single point with electric field gradients (14 atoms, 120 k-points, spin-polarised): 51 s on 16 vCPUs (Intel Xeon)."]}}